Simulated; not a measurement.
{"formula": "CsNiF3", "space_group": "R-3m", "property": "Raman spectrum", "method": {"name": "harmonic modes at Γ, from force constants by displacements in r²SCAN+U", "program": "The DFT code, with our own scripts for the modes and their symmetries", "known_error": "In our tests on 11 magnets with a gap, ten of them with a U, half of 62 measured Raman lines were met within 1.2%, and nine in ten within 3.8%."}, "notes": ["Only a few kinds of bond are examined in naming a mode's motion, so it may also stretch others.", "At third order the DFT code takes a magnet only in a GGA without a U, whose gap is usually far too narrow, and the response may then be several times too large.", "Scattering by magnons is left out.", "The remaining notes are on the crystal's structure and ground state.", "In our tests on five chlorides and bromides, the gap in r²SCAN with a U was up to 1.5 eV too narrow. We have tested no fluoride, whose gap may be several eV too narrow.", "r²SCAN+U can choose the wrong magnetic order, or give one to a crystal that really has none."], "structure": {"cell": {"a": 6.149, "c": 22.292}, "sites": [["Cs", "3a", 0, 0, 0], ["Cs", "6c", 0, 0, 0.2147], ["Ni", "3b", 0, 0, 0.5], ["Ni", "6c", 0, 0, 0.3793], ["F", "9e", 0.5, 0, 0], ["F", "18h", 0.1421, 0.8579, 0.5595]], "relaxed_in": "r²SCAN+U (U = 2.4 eV on Ni)", "starting_structure": "a calculated one from the Materials Project"}, "values": {"lines_allowed_by_symmetry": 9, "strongest_line_cm-1": null, "strongest_line_percent_of_area": null, "strongest_line_efficiency_1e-9_per_cm_per_sr": null, "total_efficiency_1e-9_per_cm_per_sr": null, "lines": [{"frequency_cm-1": 70, "symmetry": "A1g", "kinetic_energy_and_motion": "Cs 100%"}, {"frequency_cm-1": 76, "symmetry": "Eg", "kinetic_energy_and_motion": "Cs 97%"}, {"frequency_cm-1": 164, "symmetry": "Eg", "kinetic_energy_and_motion": "F 57%, Ni 40%"}, {"frequency_cm-1": 223, "symmetry": "A1g", "kinetic_energy_and_motion": "Ni 75%, F 25%"}, {"frequency_cm-1": 256, "symmetry": "Eg", "kinetic_energy_and_motion": "F 75%, Ni 25%"}, {"frequency_cm-1": 266, "symmetry": "Eg", "kinetic_energy_and_motion": "F 81%, Ni 19%; stretches Ni–F"}, {"frequency_cm-1": 345, "symmetry": "Eg", "kinetic_energy_and_motion": "F 85%, Ni 15%; stretches Ni–F"}, {"frequency_cm-1": 397, "symmetry": "A1g", "kinetic_energy_and_motion": "F 76%, Ni 24%; stretches Ni–F"}, {"frequency_cm-1": 439, "symmetry": "A1g", "kinetic_energy_and_motion": "F 99%; stretches Ni–F"}], "optical_modes_by_where_symmetry_allows_them": {"Raman": "4A1g + 5Eg", "infrared": "7A2u + 9Eu", "neither Raman nor infrared": "2A1u + A2g"}}, "ground_state": {"method": "r²SCAN+U", "program": "dft", "energy_above_hull_meV_per_atom": 0, "magnetic_order": "antiferromagnetic"}, "notes_on_the_results": {"notes": ["The run for the Raman lines' strengths gave no result.", "A separate calculation of its harmonic spectrum, by frozen waves, found no imaginary mode at its own wavevectors."]}, "run_times": {"this_property": ["r²SCAN+U finite-difference Γ-point phonons with their ground state (30 atoms, 25 k-points, spin-polarised): 5.9 min on 16 vCPUs (AMD EPYC).", "PBEsol single point (30 atoms, 25 k-points, spin-polarised): 23 s on 4 vCPUs (Intel Xeon).", "PBEsol DFPT Raman tensors and χ⁽²⁾ with their ground state, stopped by an error (30 atoms, 4×4×4 k-mesh, spin-polarised): 32 min on 16 vCPUs (Intel Xeon).", "Together these used 10 vCPU-hours."]}}